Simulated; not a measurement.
{"formula": "CaPd9Sn2", "space_group": "P4/mmm", "property": "optical response and colour of a metal", "method": {"name": "r²SCAN", "program": "dft", "known_error": "In our tests on 21 metals, its reflectance near 633 nm missed the measured one by 4 percentage points in the median, but by 19 to 28 in copper, TiN and AuAl₂, and in an earlier test by 38 in VN."}, "notes": ["The spectrum is that of independent particles, without local fields or spin–orbit coupling. The free electrons' damping isn't calculated, but taken as 0.1 eV. The transitions between bands are smeared by 0.1 eV, and their lifetimes, which would smooth peaks and dips, are left out.", "A reflectance is a flat surface's at normal incidence, and the colour is that of its mirror reflection in daylight. They and ε are means over polarisations. The film is free-standing and has that mean ε, and the sunlight is AM1.5G. The sphere is far smaller than the wavelength, and a value for a range is a mean over photon energy.", "The lowest plasmon is taken as the first energy at which ε₁ rises through zero with an ε₂ under 2, or under 5 if that zero is sharp."], "values": {"unscreened_plasma_energy_of_free_electrons_eV": 2.98, "least_unscreened_plasma_energy_over_polarisations_eV": 2.79, "polarisation_of_plasmon_and_onset": "none, as they are those of the mean ε", "lowest_plasmon_eV": null, "interband_onset_eV": null, "reflectance_percent": {"450 nm": 60, "550 nm": 61, "633 nm": 64, "650 nm": 64}, "permittivity_at_633_nm": {"ε1": -7.9, "ε2": 26}, "interband_ε2": {"0.5 eV": 39, "0.75 eV": 41, "1 eV": 46, "1.25 eV": 50, "1.5 eV": 39, "2 eV": 24, "3 eV": 11, "5 eV": 6.3}, "plasmonic_quality_−ε1/ε2_at_633_nm": 0.31, "colour_CIELAB": {"L*": 83, "a*": 0, "b*": 2, "C*": 2}, "sunlight_absorbed_by_an_opaque_piece_percent": 38, "daylight_through_a_10_nm_film_percent": 20, "width_of_hyperbolic_range_eV": 0.0, "absorption_of_a_small_sphere_in_water_um2_per_um3": {"400 to 700 nm": 16, "700 to 1350 nm": 3.4}, "mean_interband_ε2_from_800_to_2500_nm": 44}, "structure": {"cell": {"a": 4.05, "c": 11.997}, "sites": [["Ca", "1a", 0, 0, 0], ["Pd", "1c", 0.5, 0.5, 0], ["Pd", "2e", 0, 0.5, 0.5], ["Pd", "2h", 0.5, 0.5, 0.337], ["Pd", "4i", 0, 0.5, 0.1763], ["Sn", "2g", 0, 0, 0.3351]], "relaxed_in": "r²SCAN", "starting_structure": "a calculated one from the Alexandria database"}, "ground_state": {"method": "r²SCAN", "program": "dft", "energy_above_hull_meV_per_atom": 21, "magnetic_order": "none"}, "notes_on_the_results": {"notes": ["The free electrons' plasma energy is 2.98 eV (3.1 across c and 2.8 along c). The mean ε₁ first rises through zero at 0.41 eV, but with an ε₂ of 51 that is too damped to count as a plasmon. The mean ε has no plasmon up to 24 eV.", "Up to 8 eV, the mean ε₂ of the transitions between bands has a local peak of 50 at 1.2 eV. It is already over 1 at 0.3 eV, the lowest energy that is looked at, so no onset is given.", "The absorption of a small sphere of it in water has no strong, clear peak between 0.5 and 5 eV, but rises to 72 μm² per μm³ by 5 eV. The sphere's plasmon needs ε₁ near −3.5 and a small ε₂.", "From 1.23 eV to 1.43 eV, ε₁ is negative for one polarisation and positive for another, and that is the widest of several such stretches. But to count as hyperbolic it has to be larger in size than ε₂ in both, and no such range is 0.05 eV wide. Within that stretch it comes nearest at 1.32 eV, where ε is 12 + 49i across c and −12 + 52i along c."]}, "run_times": {"this_property": ["r²SCAN single point with independent-particle optics (12 atoms, 324 k-points, 162-point k-mesh for the optics, 211 bands, k·p interpolation between the k-points): 2.7 min on 4 vCPUs (AMD EPYC)."]}}